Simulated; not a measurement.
{"formula": "BaMo2O4(PO4)2", "space_group": "P2_1/c", "property": "relaxed structure and formation energy", "method": {"name": "r²SCAN", "program": "dft", "known_error": "On oxides and halides in our tests, it missed measured formation enthalpies by 0.07 eV per atom and volumes by 1% on average. Its competing phases and elements may have used any of our builds. Put on one zero, their energies agreed within 0.13 meV per atom in nine of ten, but about one magnetic run in fifty ended in another state."}, "notes": ["A learned potential took the relaxation's first steps, and DFT finished it. No distortion of lower symmetry was looked for, except any that an order of spins or orbitals brings, so the crystal may be unstable against one.", "In our tests the cohesive energies of 22 transition metals missed by 0.4 eV per atom on average, and a compound carries its elements' errors in proportion.", "A label such as O1 counts that element's sites, in the structure's order.", "The formation energy is relative to bcc Ba, bcc Mo, black P (measured enthalpies usually start from red P or else from white P, which lies higher) and O₂ molecules.", "Our list of phases has no other structure of this formula, so none was compared.", "In a wide-gap oxide of Ti, V, Nb, Ta, Mo or W, the gap in r²SCAN is typically 0 to 15% below the measured edge of absorption, by our tests."], "values": {"formation_energy_eV_per_atom": -2.455, "energy_above_hull_meV_per_atom": 0, "cohesive_energy_eV_per_atom": 5.64, "band_gap_eV": 3.28, "gap_is_direct": false, "least_direct_gap_eV": 3.35, "density_g_per_cm3": 4.22, "volume_Å3_per_atom": 13.5, "magnetic_order": "none", "dimensions_of_bonding": 3, "is_polar": false, "nearest_neighbours_Å": {"P–O": 1.53, "Mo–O": 1.7, "Ba–O": 2.7}, "neighbours": {"Ba": "10 O at 2.70 to 3.20 Å [2 more O at 3.59 Å]", "Mo": "6 O (2 at 1.70 to 1.71 and 4 at 1.95 to 2.23 Å, the nearest two 102° apart) [MoO₆ octahedron, uneven bonds, angles 76 to 102°]", "P": "4 O (2 at 1.53 and 2 at 1.55 Å)", "O1 and O4": "1 P at 1.53 to 1.55 Å, 1 Mo at 2.06 to 2.13 Å (P–O–Mo 132 to 138°) and 1 Ba at 2.91 to 3.20 Å", "O2": "1 P at 1.53 Å, 1 Mo at 2.23 Å (P–O–Mo 122°) and 1 Ba at 2.81 Å", "O3 and O5": "1 Mo at 1.70 to 1.71 Å and 1 Ba at 2.70 to 2.86 Å", "O6": "1 P at 1.55 Å and 1 Mo at 1.95 Å (P–O–Mo 134°)"}, "shortest_distances_of_other_pairs_Å": {"Ba–Mo": 3.85}, "lowest_mixture_of_other_formulas": [{"formula": "Mo2O3(PO4)2", "space_group": "Pnma", "share_of_atoms": 0.441, "formation_energy_eV_per_atom": -2.188, "structure_is_by_analogy": true}, {"formula": "Ba2P2O7", "space_group": "Pnma", "share_of_atoms": 0.324, "formation_energy_eV_per_atom": -3.018, "structure_is_from": "the Materials Project"}, {"formula": "MoO3", "space_group": "P2_1/c", "share_of_atoms": 0.235, "formation_energy_eV_per_atom": -2.069, "structure_is_from": "the Materials Project"}], "energy_above_that_mixture_meV_per_atom": -26}, "measured": ["Measured at an unlisted temperature: a = 6.383 Å, b = 7.142 Å, c = 9.953 Å and β = 95.46° (Masse et al., Journal of Solid State Chemistry, 1985; COD 1007171). The relaxed volume is 1.6% larger. In the measured cell, the relaxed fractional coordinates put every atom within 0.07 Å of its measured place.", "Measured: volume 13.28 Å³/atom (diffraction)."], "structure": {"cell": {"a": 6.396, "b": 7.174, "c": 10.045, "beta": 95.04}, "sites": [["Ba", "2a", 0, 0, 0], ["Mo", "4e", 0.273, 0.0324, 0.6745], ["P", "4e", 0.2356, 0.0554, 0.344], ["O", "4e", 0.0437, 0.5745, 0.8156], ["O", "4e", 0.2197, 0.1644, 0.4731], ["O", "4e", 0.231, 0.6808, 0.1016], ["O", "4e", 0.2499, 0.1784, 0.2203], ["O", "4e", 0.3155, 0.5226, 0.3394], ["O", "4e", 0.4335, 0.5709, 0.857]], "relaxed_in": "r²SCAN", "before_relaxation": {"source": "a measured one from the Crystallography Open Database", "space_group": "P2_1/c", "cell": {"a": 6.383, "b": 7.142, "c": 9.953, "beta": 95.46}, "sites": [["Ba", "2a", 0, 0, 0], ["Mo", "4e", 0.2763, 0.0344, 0.6749], ["P", "4e", 0.234, 0.0515, 0.3426], ["O", "4e", 0.0413, 0.576, 0.8124], ["O", "4e", 0.2143, 0.1626, 0.4721], ["O", "4e", 0.2376, 0.6813, 0.1039], ["O", "4e", 0.2528, 0.1747, 0.2181], ["O", "4e", 0.3243, 0.5177, 0.3412], ["O", "4e", 0.43, 0.5774, 0.8582]]}}, "notes_on_the_results": {"notes": ["The hull is built from a list of measured and predicted phases of these elements, in the same method. Most of those were relaxed by a learned potential and then loosely by DFT, which in a few left the potential's cell as it was. Where a further search of such a phase's structure and magnetic order ended lower and lowers the hull, that result counts.", "Through its 10 O, Ba shares edges with 4 Mo and 2 P, and corners with 2 Mo and 2 P. Through its 6 O, Mo shares edges with 2 Ba, and corners with 1 Ba and 4 P. Through its 4 O, P shares an edge with 1 Ba, and corners with 1 Ba and 4 Mo.", "The MoO₃ in the mixture lies 28 meV per atom below a measured form, which is in space group Pnma (COD 9014987).", "The relaxed crystal is itself among the listed phases, one from the Materials Project, and the Materials Project or the COD lists a sample in its space group.", "No moments survive from a start with parallel spins.", "The band gap is indirect, from the zone-boundary point k = (0, 0.5, 0) to a point near k = (0.37, 0.29, −0.28). The least direct gap lies at a point near k = (0.26, 0.23, −0.39). Here k is in the reciprocal axes of the conventional cell."]}, "run_times": {"relaxation_and_ground_state": ["The learned potential PET-MAD, first guess at the structure, which DFT may not use (34 atoms): 18 s on 4 vCPUs (AMD EPYC).", "r²SCAN single point, 2 runs (34 atoms): 11 s (24 k-points, spin-polarised) and 11 s (90 k-points) on 16 vCPUs (AMD EPYC).", "r²SCAN relaxation (34 atoms, 24 k-points, 6 steps): 9 s on 16 vCPUs (AMD EPYC).", "r²SCAN single point with band energies, 3 runs (34 atoms, 24 k-points): from 9 s (bands at 15 k-points) to 23 s (bands at 75 k-points) on 16 vCPUs (AMD EPYC), summing to 45 s.", "Together these used 21 vCPU-minutes."]}}